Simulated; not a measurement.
{"formula": "CsLiMoBr6", "space_group": "C2", "property": "effective masses", "method": {"name": "r²SCAN+U+rVV10 without spin–orbit coupling or phonons, as the bare bands' conductivity masses, averaged over each edge's carriers at 300 K", "program": "The DFT code and BoltzTraP2 26.3.1"}, "notes": ["A carrier's mass is the harmonic mean over directions.", "The distance to the next band is the least at one k-point, among the states within 0.1 eV of the edge.", "A density-of-states mass is that of one band with both spins which would hold as many carriers.", "The moments are held in their order, which a real crystal may have lost at 300 K. Another order, even of nearly the same energy, can halve or double a heavy mass.", "These masses can depend strongly on the U, and with the same U two codes differed by a quarter in one of our tests. Real carriers in such a crystal may hop as small polarons, which are left out.", "Coordinates of k are in the reciprocal axes of the conventional cell.", "The remaining notes are on the crystal's structure and ground state.", "r²SCAN+U+rVV10 can choose the wrong magnetic order, or give one to a crystal that really has none.", "With a U, an order of the d orbitals can distort a crystal far more than it really does."], "caution": "Some of these results are doubtful; see the notes after them.", "values": {"electron_mass_mₑ": 12, "electron_masses_by_direction_mₑ": {"at 21° from [101]": 5.9, "at 11° from [10−1]": 23, "along b": 32}, "electron_density_of_states_mass_mₑ": 4.7, "effective_density_of_conduction_states_at_300_K_per_cm3": 2.5e+20, "conduction_bottom_at": "zone-boundary point k = (0, 1, 0)", "distance_to_the_next_conduction_band_of_its_spin_eV": 2.01, "distance_to_the_conduction_bottom_of_the_other_spin_eV": 1.45, "hole_mass_mₑ": 6.4, "hole_masses_by_direction_mₑ": {"at 12° from [10−1]": 5.5, "along b": 6.0, "at 2° from [101]": 8.5}, "hole_density_of_states_mass_mₑ": 2.8, "effective_density_of_valence_states_at_300_K_per_cm3": 1.2e+20, "valence_top_at": "zone-boundary point k = (0, 1, 0)", "distance_to_the_next_valence_band_of_its_spin_eV": 0.09, "distance_to_the_valence_top_of_the_other_spin_eV": 0.29}, "structure": {"cell": {"a": 6.815, "b": 11.609, "c": 8.117, "beta": 91.17}, "sites": [["Cs", "2a", 0, 0, 0], ["Li", "2b", 0, 0.6744, 0.5], ["Mo", "2b", 0, 0.3313, 0.5], ["Br", "4c", 0.1402, 0.4952, 0.6792], ["Br", "4c", 0.1753, 0.1871, 0.6828], ["Br", "4c", 0.1965, 0.8232, 0.687]], "relaxed_in": "r²SCAN+U+rVV10 (U = 2.7 eV on Mo)", "starting_structure": "a calculated one from the Alexandria database"}, "ground_state": {"method": "r²SCAN+U+rVV10", "program": "dft", "energy_above_hull_meV_per_atom": 94, "magnetic_order": "ferromagnetic", "kind_of_order_is_decided_in_this_method": false}, "notes_on_the_results": {"notes": ["The remaining notes are on the crystal's structure and ground state.", "The crystal's relaxation began in space group P312 with 9 atoms in the primitive cell, and didn't keep that symmetry.", "The magnetic order is undecided, since the lowest states are too close to rank with confidence.", "The gap depends on the order: in r²SCAN+U+rVV10 and on the same k-points, another state, with opposed spins and no net moment, has a gap that is 0.08 eV wider.", "The gap in r²SCAN+U+rVV10 may be too narrow, but a U on Mo or W can also open a gap in a crystal that is really a metal."], "on_the_method": {"known_error": "We have no test on magnets or on bands as narrow as its electrons' and holes', whose masses depend strongly on the functional and the U, and whose real carriers often hop as small polarons."}}, "run_times": {"this_property": ["r²SCAN+U+rVV10 single point with band energies, 4 runs (9 atoms, 144 k-points, spin-polarised): from 18 s (bands at 55 k-points) to 43 s (bands at 320 k-points) on 16 vCPUs (Intel Xeon), summing to 2.1 min.", "BoltzTraP2, band interpolation and Boltzmann transport (9 atoms, 9 bands, 225 irreducible k-points): 4 s on 4 vCPUs (Intel Xeon).", "Together these used 33 vCPU-minutes."]}}